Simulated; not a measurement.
{"formula": "Mg4PdAg2In", "space_group": "R-3m", "property": "relaxed structure and formation energy", "method": {"name": "r²SCAN", "program": "dft", "known_error": "On alloys and other crystals with few anions or none in our tests, it missed measured formation enthalpies by 0.05 eV per atom and volumes by 1.5% on average. Its competing phases and elements may have used any of our builds. Put on one zero, their energies agreed within 0.13 meV per atom in nine of ten, but about one magnetic run in fifty ended in another state."}, "notes": ["A learned potential took the relaxation's first steps, and DFT finished it. No distortion of lower symmetry was looked for, except any that an order of spins or orbitals brings, so the crystal may be unstable against one.", "The hull is built from a list of measured and predicted phases of these elements, in the same method. Most of those were relaxed by a learned potential and then loosely by DFT, which in a few left the potential's cell as it was.", "In our tests the cohesive energies of 22 transition metals missed by 0.4 eV per atom on average, and a compound carries its elements' errors in proportion.", "The states at the Fermi level are averaged over about 0.1 eV.", "A label such as Mg1 counts that element's sites, in the structure's order.", "Our list of phases has no other structure of this formula, so none was compared."], "structure": {"cell": {"a": 4.681, "c": 23.27}, "sites": [["Mg", "6c", 0, 0, 0.1165], ["Mg", "6c", 0, 0, 0.3688], ["Pd", "3a", 0, 0, 0], ["Ag", "6c", 0, 0, 0.2496], ["In", "3b", 0, 0, 0.5]], "relaxed_in": "r²SCAN", "before_relaxation": {"source": "a calculated one from the Alexandria database", "space_group": "R-3m", "cell": {"a": 4.717, "c": 23.545}, "sites": [["Mg", "6c", 0, 0, 0.1159], ["Mg", "6c", 0, 0, 0.3685], ["Pd", "3a", 0, 0, 0], ["Ag", "6c", 0, 0, 0.2494], ["In", "3b", 0, 0, 0.5]]}}, "values": {"formation_energy_eV_per_atom": -0.314, "energy_above_hull_meV_per_atom": 22, "cohesive_energy_eV_per_atom": 2.7, "band_gap_eV": 0.0, "states_at_fermi_level_per_eV_per_atom": 0.28, "unenhanced_sommerfeld_coefficient_mJ_per_K2_per_mol_of_atoms": 0.66, "density_g_per_cm3": 6.03, "volume_Å3_per_atom": 18.4, "magnetic_order": "none", "dimensions_of_bonding": 3, "is_polar": false, "nearest_neighbours_Å": {"Mg–Pd": 2.71, "Mg–Ag": 2.77, "Mg–In": 2.94}, "neighbours": {"Mg1": "1 Pd at 2.71 Å, 4 Ag (3 at 2.81 and 1 at 3.10 Å), 3 In at 2.94 Å and 3 Mg at 3.29 Å", "Mg2": "4 Ag (1 at 2.77 and 3 at 2.93 Å), 3 Pd at 2.83 Å, 1 In at 3.05 Å and 6 Mg (3 at 3.17 and 3 at 3.29 Å)", "Pd": "8 Mg (2 at 2.71 and 6 at 2.83 Å) [cube]", "Ag": "8 Mg at 2.77 to 3.10 Å, 3 In at 3.32 Å and 3 Pd at 3.33 Å", "In": "8 Mg (6 at 2.94 and 2 at 3.05 Å) and 6 Ag at 3.32 Å"}, "lowest_mixture_of_other_formulas": [{"formula": "MgAg", "space_group": "Pm-3m", "share_of_atoms": 0.5, "formation_energy_eV_per_atom": -0.211, "structure_is_from": "the Materials Project"}, {"formula": "Mg2PdIn", "space_group": "P4/mmm", "share_of_atoms": 0.5, "formation_energy_eV_per_atom": -0.461, "structure_is_from": "Alexandria"}], "energy_above_that_mixture_meV_per_atom": 22}, "notes_on_the_results": {"notes": ["The formation energy is relative to hcp Mg, fcc Pd (ferromagnetic in r²SCAN, unlike the real metal; the moments lower that metal by about 10 meV per Pd atom), fcc Ag and tetragonal In.", "No lower state came from starting with parallel spins."]}, "run_times": {"relaxation_and_ground_state": ["The learned potential PET-MAD, first guess at the structure, which DFT may not use (8 atoms): 11 s on 4 vCPUs (AMD EPYC).", "r²SCAN single point, 5 runs (8 atoms): from 8 s (64 k-points, spin-polarised) to 16 s (784 k-points) on 4 vCPUs (AMD EPYC), summing to 59 s.", "r²SCAN relaxation (8 atoms, 256 k-points, 5 steps): 18 s on 4 vCPUs (AMD EPYC).", "r²SCAN single point with band energies (8 atoms, 338 k-points, bands at 154 k-points): 9 s on 16 vCPUs (AMD EPYC).", "Together these used 8.3 vCPU-minutes."]}}